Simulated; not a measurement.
{"formula": "LaY3O6", "space_group": "C2", "property": "point defect", "of": {"defect": "Cl on O's site", "site": ["O", "4c", 0.1565, 0.4112, 0.0219]}, "method": {"name": "HSE06 supercell at one k-point, with the atoms held where r²SCAN left them after a search in PBEsol, and corrected for its size", "program": "VASP 6.6.1, with our DFT code for the band gap and the permittivities, and pydefect 0.10.1 for the correction"}, "notes": ["Charges from +1 to −1 were calculated, in a supercell of 80 atoms whose images lie 10.8 Å apart. There, at one mean-value k-point, away from Γ, VASP relaxed twelve defect structures with PBEsol, and then, with r²SCAN, the best at each charge that the defect held. A relaxation stops, often at its first step in the second functional, once it is predicted to gain under 4 meV more in the first or 8 meV in the second, and that gain is counted. One that runs out of steps may have up to 50 meV left. The size correction (after Kumagai and Oba) uses a static permittivity of 14.0 to 14.2 by axis. Of three sites it is on the one that is lowest at a charge of +1, by 0.11 and 0.18 eV in PBEsol. Its other charges were started only there, and on another site its levels may differ. Of the twelve sites that O has, only three were calculated.", "Only the nearest neighbours are listed, so longer bonds may be left out.", "The remaining notes are on the crystal's structure and ground state.", "The gap in r²SCAN is typically 20 to 30% too narrow, by our tests."], "caution": "Some of these results are doubtful; see the notes after them.", "values": {"host_band_gap_eV": 5.19, "stable_charges": null, "transition_levels": [{"charges": "+1/0", "above_valence_band_eV": null, "below_conduction_band_eV": null}]}, "structure": {"cell": {"a": 15.293, "b": 10.789, "c": 10.785, "beta": 134.85}, "sites": [["La", "2a", 0, 0, 0], ["La", "2a", 0, 0.4939, 0], ["La", "4c", 0.03, 0.7764, 0.2831], ["Y", "2b", 0, 0.0609, 0.5], ["Y", "2b", 0, 0.5543, 0.5], ["Y", "4c", 0.0344, 0.2758, 0.7812], ["Y", "4c", 0.2415, 0.2789, 0.7386], ["Y", "4c", 0.2485, 0.5261, 0.9667], ["Y", "4c", 0.2487, 0.0262, 0.5339], ["Y", "4c", 0.2497, 0.2742, 0.249], ["O", "4c", 0.1056, 0.4049, 0.7045], ["O", "4c", 0.114, 0.1517, 0.0087], ["O", "4c", 0.1152, 0.1755, 0.4747], ["O", "4c", 0.1156, 0.9096, 0.5266], ["O", "4c", 0.1232, 0.3699, 0.2684], ["O", "4c", 0.1227, 0.6482, 0.2189], ["O", "4c", 0.123, 0.6698, 0.7568], ["O", "4c", 0.1317, 0.8761, 0.993], ["O", "4c", 0.1519, 0.1361, 0.7811], ["O", "4c", 0.1534, 0.6302, 0.5256], ["O", "4c", 0.1565, 0.4112, 0.0219], ["O", "4c", 0.1591, 0.9171, 0.2917]], "relaxed_in": "r²SCAN", "starting_structure": "a guess, made by putting other elements into another crystal's structure, and relaxing or resizing it with learned potentials"}, "ground_state": {"method": "r²SCAN", "program": "our DFT code", "energy_above_hull_meV_per_atom": 22, "magnetic_order": "none"}, "notes_on_the_results": {"notes": ["VASP then ran HSE06 on three of the defect's structures and on the perfect cell, with the atoms held. Those are the states that were stable in r²SCAN or might become so, and the hybrid hasn't tested any other charge. The valence-band top is the perfect cell's highest level, moved by r²SCAN's step from its k-point to the true top, and the gap of 5.2 eV is HSE06's by our DFT code.", "The study in r²SCAN has these doubts. At a charge of 0 the electron settles on La, whose empty 4f levels r²SCAN puts too low, so that charge's energy and levels aren't settled. The hybrid ran only on its structures, so a level beside a charge of 0 isn't settled here either.", "As the Fermi level rises through the gap, the defect's charge seems to go from +1 to 0. (+1/0) isn't settled, and came out 4.51 eV above the valence-band top and 0.68 eV below the conduction-band bottom. No negative state was found to be stable in the gap (but no starting structure put a second electron into the first one's distortion).", "Counting from the valence-band top, the study from r²SCAN's energies, in the same gap, has (+1/0) at 4.33 eV. That study's energy at a charge of 0 isn't plain r²SCAN's, whose self-interaction tends to spread a carrier. The trapped electron's energy is taken from its orbital, as calculated in the same structure without that carrier. Not all of that study's levels are settled.", "At a charge of +1, it has 3 Y at 2.52 to 2.78 Å, 1 La at 2.74 Å and 3 O at 2.94 to 3.06 Å, where O had 3 Y at 2.25 to 2.35 Å, 1 La at 2.40 Å and 2 O at 2.86 to 3.07 Å, and lies 0.3 Å off the site. At a charge of 0, with one unpaired electron and 73% of the atoms' spin on two La and one Y, it has 3 Y at 2.54 to 2.77 Å, 1 La at 2.77 Å and 4 O at 2.95 to 3.08 Å, where O had 3 Y at 2.25 to 2.35 Å, 1 La at 2.40 Å and 3 O at 2.86 to 3.07 Å, and lies 0.4 Å off the site.", "With self-interaction taken out, the study in r²SCAN traps an electron 0.86 eV from the conduction-band bottom, at a charge of 0. Methods can differ by half an eV or more on such a carrier, even on one structure.", "Much of the conduction-band bottom lies on La, whose 4f levels r²SCAN misplaces, so the defect's levels are less sure than usual. At a charge of −1 the extra electrons spread widely from each of the search's usual starting structures that settled in PBEsol, whose conduction band lies too low. So four distorted starting structures were relaxed again at a k-point where that band lies 0.37 eV higher. None gave a settled structure with those electrons localised in the gap. A DX centre isn't ruled out.", "HSE06 often makes so wide a gap too narrow, by a few tenths of an eV or, in the widest, by over 2 eV, so levels may lie further from one edge or both than is given, and one just inside the true gap may be missed."], "on_the_method": {"known_error": "Twenty donors' levels were 0.13 eV from measured ones on average, but the eight deeper than 0.1 eV were 0.3 off and the worst 1.2."}}, "run_times": {"this_property": ["Our DFT code, r²SCAN single point (40 atoms, 24 k-points): 25 s on 16 vCPUs (Intel Xeon).", "Our DFT code, HSE06 single point with band energies (40 atoms, 2×2×2 k-mesh, bands at 1 k-point): 6.3 min on 16 vCPUs (Intel Xeon).", "Our DFT code, r²SCAN single point with band energies (40 atoms, 3×3×3 k-mesh, bands at 4 k-points): 33 s on 16 vCPUs (Intel Xeon).", "Our DFT code, r²SCAN DFPT Γ-point phonons, permittivity and Born charges with their ground state (40 atoms, 24 k-points, further k-points of its own for the field's response): 4.6 min on 16 vCPUs (AMD EPYC).", "pydefect, finite-size charge corrections, 17 runs: 2 to 4 s each on 4 vCPUs, summing to 51 s.", "Its runs, timed or not, include those on the perfect crystal, and the semilocal search for the defect's structures."]}}